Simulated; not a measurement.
{"material": "amorphous SiO₂/largely crystalline HfO₂ with an oxide layer of 75% Ga and 25% Ge", "family": "dipole layers between amorphous silica and largely crystalline hafnia", "design": {"dopant": "Ge", "codopant": "Ga", "share": 75}, "added_cations_1e14_per_cm2": {"Ga": 5.44, "Ge": 1.81}, "method": "Learned potentials made this structure. NEP89 quenched the two films, and PET-MAD relaxed them, and then, with every mass set to 25 u, melted the middle of the stack at 5000 K, held it at 3200 K for 4.5 ps, cooled it to 1400 K in 9 ps and then to 100 K, and relaxed it. r²SCAN at 500 eV (PAW, Γ point, dipole correction) then relaxed it for up to 12 steps, towards 0.12 eV/Å. Atoms tagged 0 stayed where the potentials put them, and those tagged 2 moved as one body. The undoped stacks' and crystalline oxides' values were calculated beforehand in the DFT code, with the same PAW files. A threshold shift is the vacuum step of a blank, which is the same stack with a layer of HfO₂, less this stack's.", "check_against_measurements": "This method missed its check: for six elements, differences between mean shifts were 0.32 V off, where 0.25 was allowed and predicting no change gives 0.44. That supports a large change's direction, and not its size. The other quantities are unchecked. No measured shift was compared for Ga. No measured shift was compared for Ge.", "limits": "There is no silicon channel, gate metal or fixed charge, and the layer was put at the interface by hand. The potentials have no explicit long-range electrostatics. PET-MAD's energies favour large dipoles more than r²SCAN's do, so it probably exaggerates differences between layers. The slab's free faces can set its gap. The melt's height is fixed by an assumed volume for each oxide, which the added thickness mostly repeats.", "note": "This is one small glass. Its step scatters from glass to glass by 0.6 to 1.2 V, depending on the layer, so only the mean of many is a prediction. A state's shares are as the DFT code divides it among the atoms, and another division would give other shares.", "zero_of_the_shifts": "The blank only adds HfO₂ to HfO₂, which should shift nothing, yet its vacuum step lies 0.26 ± 0.05 V from that of the stack with no layer, for an unknown cause. So the zero of these shifts is unsure by about that much, and those from the blank were mostly more negative than the measured ones.", "threshold_shift_of_all_cells_V": {"mean": 0.175, "standard_error": 0.072, "cells": 128, "mean_from_the_stack_with_no_layer": 0.44}, "r2SCAN": {"vacuum_step_hafnia_less_silica_eV": -1.987, "slab_gap_eV": 3.295, "highest_filled_state_shares": {"O": 0.94, "Si": 0.0, "Hf": 0.05, "Ge": 0.01, "Ga": 0.0}, "lowest_empty_state_shares": {"O": 0.51, "Si": 0.01, "Hf": 0.07, "Ge": 0.04, "Ga": 0.37}, "threshold_shift_V": 0.284, "largest_force_left_eV_per_angstrom": 1.278, "dopants": {"Ga": {"effective_coordination_number": 4.01, "oxygen_bond_angstrom": 1.874, "share_of_its_oxygens_on_Si": 0.22, "share_of_its_oxygens_on_Hf": 0.61}, "Ge": {"effective_coordination_number": 4.1, "oxygen_bond_angstrom": 1.783, "share_of_its_oxygens_on_Si": 0.22, "share_of_its_oxygens_on_Hf": 0.67}}, "Si_O_Si_bridges": 45, "oxygens_on_one_Si": 6, "O_O_bonds": 0}, "structure_from_the_learned_potentials": {"cell_angstrom": [10.5, 10.5, 29.0], "elements": "O O O O O Si Si Si Si O Si Si O O O O O O O O Si Si O O Si Si O O O O Si O O Si Si O O Si O O Si Si Si Si O Si O O O O O O Si Si O O O Si O O O O O Si O O O O O Si O O Hf O Hf Hf Hf Hf O O O O O O O O O O O Hf O O O O O O O O O O O O O O Hf Hf Hf O O O O O Hf Hf Hf O O O O O Hf Hf Hf Hf Hf Hf O Hf O Hf Hf O O O O O Hf Hf O O Hf O O O O Ge Ge O Ga O O O Ga Ga Ga O O Ga O O O O Ga O O", "tags": "011010011110010011100101011000111100001111111011100001110000000000111001221111211121211221222121121212211212212121211212122122221122111121222112111111111111111111111", "positions_angstrom": [[1.5, 6.109, 8.829], [0.146, 2.177, 11.617], [1.829, 0.453, 12.686], [9.453, 1.032, 5.502], [9.77, 9.658, 12.363], [4.208, 8.184, 6.507], [9.647, 2.476, 6.297], [1.73, 7.22, 13.339], [9.45, 9.325, 10.829], [4.082, 9.395, 11.038], [7.428, 4.353, 9.788], [3.072, 6.487, 8.695], [7.533, 4.379, 8.198], [9.85, 6.04, 10.251], [8.498, 3.562, 5.883], [2.8, 2.696, 7.821], [2.194, 1.423, 10.129], [0.5, 6.862, 12.355], [5.753, 7.48, 11.781], [9.347, 2.106, 7.86], [7.524, 4.675, 6.612], [9.752, 5.955, 11.893], [7.769, 8.031, 7.94], [4.565, 1.377, 17.8], [6.704, 9.218, 7.97], [0.157, 7.011, 9.222], [1.376, 8.593, 14.149], [3.265, 4.152, 5.736], [8.193, 6.123, 6.227], [9.105, 8.671, 5.7], [1.707, 1.699, 11.675], [5.347, 2.627, 12.807], [9.208, 0.24, 9.988], [6.415, 2.269, 11.634], [9.963, 10.041, 6.013], [0.976, 9.902, 5.494], [5.645, 8.907, 6.785], [2.952, 1.328, 8.685], [6.01, 0.786, 11.081], [9.785, 4.439, 12.467], [7.264, 7.132, 11.269], [4.19, 7.78, 11.374], [9.317, 3.082, 11.677], [3.857, 2.926, 13.398], [8.06, 8.444, 10.723], [2.338, 2.895, 6.264], [7.953, 2.327, 12.247], [3.703, 6.809, 10.165], [7.089, 5.875, 10.24], [3.351, 7.867, 7.86], [0.69, 3.065, 6.132], [9.98, 10.101, 7.635], [4.397, 5.188, 6.375], [5.09, 10.327, 10.144], [5.898, 9.172, 9.359], [3.914, 4.351, 14.145], [5.934, 4.643, 6.172], [2.359, 10.478, 6.109], [3.961, 5.355, 7.943], [3.424, 9.337, 5.687], [2.252, 0.192, 7.741], [2.692, 1.472, 5.514], [4.458, 0.77, 8.949], [8.807, 7.499, 6.833], [10.143, 7.243, 7.697], [4.354, 6.725, 5.76], [0.12, 8.46, 10.002], [8.817, 3.638, 10.24], [6.29, 3.362, 10.427], [9.003, 0.622, 8.417], [7.481, 0.161, 7.987], [3.169, 7.451, 12.609], [4.015, 5.029, 23.078], [5.165, 3.278, 23.502], [8.46, 8.612, 19.424], [5.695, 3.241, 18.209], [0.413, 6.723, 18.055], [0.483, 10.469, 17.803], [10.415, 3.287, 23.506], [1.671, 10.246, 19.673], [4.693, 4.991, 17.968], [1.73, 3.244, 19.641], [2.723, 3.285, 23.453], [9.643, 6.561, 16.239], [5.486, 5.029, 21.688], [9.443, 6.764, 19.451], [6.899, 6.836, 19.696], [5.485, 8.531, 21.686], [10.412, 10.286, 23.501], [5.872, 10.253, 18.097], [7.97, 10.285, 23.452], [8.012, 8.534, 21.494], [5.486, 1.532, 21.683], [1.954, 8.372, 17.609], [2.721, 10.282, 23.449], [9.524, 3.269, 19.904], [7.347, 8.732, 17.704], [2.765, 1.537, 21.494], [6.943, 3.288, 19.893], [2.763, 8.536, 21.489], [4.208, 3.176, 19.605], [5.162, 10.281, 23.499], [5.16, 6.779, 23.501], [9.874, 4.752, 17.845], [5.815, 6.663, 17.996], [1.351, 10.287, 21.976], [3.102, 1.409, 19.361], [8.014, 5.033, 21.497], [10.411, 6.784, 23.502], [3.729, 6.516, 16.01], [7.969, 6.788, 23.452], [3.485, 1.723, 14.486], [6.604, 3.281, 21.977], [8.565, 1.618, 19.452], [1.354, 3.288, 21.978], [4.278, 10.174, 19.544], [6.286, 0.398, 15.956], [8.015, 1.537, 21.495], [6.976, 10.212, 19.806], [7.972, 3.285, 23.453], [3.19, 5.035, 19.429], [4.013, 8.53, 23.075], [9.264, 8.534, 23.08], [8.471, 4.874, 19.486], [6.6, 6.781, 21.977], [9.267, 5.034, 23.081], [2.719, 6.786, 23.445], [4.019, 1.531, 23.077], [1.586, 6.959, 19.856], [0.897, 3.316, 17.752], [6.602, 10.282, 21.976], [0.235, 8.536, 21.69], [1.678, 5.986, 14.375], [7.217, 4.77, 17.879], [9.562, 10.316, 19.464], [4.733, 8.49, 17.638], [9.267, 1.536, 23.081], [3.079, 8.494, 19.4], [0.237, 1.54, 21.69], [2.764, 5.031, 21.492], [1.349, 6.785, 21.973], [9.964, 1.71, 17.81], [1.986, 3.764, 16.088], [0.235, 5.035, 21.688], [9.836, 8.61, 17.645], [8.464, 7.955, 16.325], [2.845, 5.103, 15.318], [0.564, 0.085, 15.49], [4.617, 1.255, 15.849], [1.957, 1.42, 17.696], [8.629, 9.009, 14.991], [3.515, 9.953, 15.556], [7.265, 2.077, 16.025], [8.435, 5.038, 16.366], [10.169, 9.474, 14.137], [8.314, 6.562, 12.396], [1.854, 5.292, 17.99], [3.337, 8.286, 16.292], [7.204, 1.623, 17.949], [8.465, 3.369, 15.622], [2.709, 2.872, 12.252], [4.201, 6.828, 19.545], [2.166, 0.131, 14.453], [7.154, 6.676, 16.295], [5.607, 2.944, 16.134]]}, "structure_after_r2SCAN": {"cell_angstrom": [10.5, 10.5, 29.0], "elements": "O O O O O Si Si Si Si O Si Si O O O O O O O O Si Si O O Si Si O O O O Si O O Si Si O O Si O O Si Si Si Si O Si O O O O O O Si Si O O O Si O O O O O Si O O O O O Si O O Hf O Hf Hf Hf Hf O O O O O O O O O O O Hf O O O O O O O O O O O O O O Hf Hf Hf O O O O O Hf Hf Hf O O O O O Hf Hf Hf Hf Hf Hf O Hf O Hf Hf O O O O O Hf Hf O O Hf O O O O Ge Ge O Ga O O O Ga Ga Ga O O Ga O O O O Ga O O", "tags": "011010011110010011100101011000111100001111111011100001110000000000111001221111211121211221222121121212211212212121211212122122221122111121222112111111111111111111111", "positions_angstrom": [[1.5, 6.109, 8.829], [0.184, 2.226, 11.628], [1.935, 0.503, 12.544], [9.453, 1.032, 5.502], [9.966, 9.732, 12.187], [4.208, 8.184, 6.507], [9.647, 2.476, 6.297], [1.941, 7.144, 13.342], [9.534, 9.341, 10.727], [4.108, 9.356, 11.038], [7.494, 4.337, 9.777], [3.072, 6.487, 8.695], [7.533, 4.379, 8.198], [9.914, 6.058, 10.288], [8.498, 3.562, 5.883], [2.8, 2.696, 7.821], [2.17, 1.48, 10.082], [0.72, 6.585, 12.45], [5.867, 7.503, 11.746], [9.347, 2.106, 7.86], [7.524, 4.675, 6.612], [9.84, 5.939, 11.917], [7.769, 8.031, 7.94], [5.057, 1.288, 17.219], [6.704, 9.218, 7.97], [0.178, 7.008, 9.204], [1.593, 8.593, 13.89], [3.265, 4.152, 5.736], [8.193, 6.123, 6.227], [9.105, 8.671, 5.7], [1.742, 1.785, 11.613], [5.384, 2.625, 12.607], [9.23, 0.272, 9.968], [6.47, 2.21, 11.511], [9.963, 10.041, 6.013], [0.976, 9.902, 5.494], [5.645, 8.907, 6.785], [2.952, 1.328, 8.685], [6.067, 0.718, 11.026], [9.687, 4.435, 12.507], [7.383, 7.152, 11.271], [4.298, 7.738, 11.343], [9.331, 3.072, 11.673], [3.941, 3.009, 13.232], [8.151, 8.448, 10.655], [2.338, 2.895, 6.264], [7.977, 2.267, 12.195], [3.751, 6.789, 10.148], [7.201, 5.832, 10.325], [3.351, 7.867, 7.86], [0.69, 3.065, 6.132], [9.98, 10.101, 7.635], [4.397, 5.188, 6.375], [5.093, 10.292, 10.117], [5.895, 9.13, 9.35], [4.146, 4.429, 13.954], [5.934, 4.643, 6.172], [2.359, 10.478, 6.109], [3.961, 5.355, 7.943], [3.424, 9.337, 5.687], [2.252, 0.192, 7.741], [2.692, 1.472, 5.514], [4.458, 0.77, 8.949], [8.807, 7.499, 6.833], [10.143, 7.243, 7.697], [4.354, 6.725, 5.76], [0.204, 8.461, 9.948], [8.887, 3.632, 10.223], [6.369, 3.284, 10.305], [9.003, 0.622, 8.417], [7.481, 0.161, 7.987], [3.368, 7.317, 12.609], [4.567, 4.944, 22.46], [5.717, 3.193, 22.885], [9.006, 8.495, 18.81], [6.19, 3.126, 17.601], [0.877, 6.728, 17.392], [0.982, 10.313, 17.336], [10.967, 3.202, 22.889], [2.22, 10.136, 19.15], [5.123, 4.802, 17.34], [2.221, 3.28, 19.078], [3.275, 3.2, 22.836], [9.688, 6.573, 15.685], [6.038, 4.944, 21.071], [9.987, 6.662, 18.884], [7.42, 6.685, 19.045], [6.037, 8.446, 21.069], [10.964, 10.201, 22.884], [6.391, 10.169, 17.528], [8.522, 10.2, 22.834], [8.564, 8.45, 20.877], [6.038, 1.447, 21.066], [2.494, 8.388, 17.029], [3.273, 10.197, 22.832], [10.036, 3.238, 19.125], [7.856, 8.637, 17.122], [3.317, 1.452, 20.877], [7.46, 3.236, 19.248], [3.315, 8.451, 20.872], [4.728, 3.069, 19.039], [5.714, 10.196, 22.882], [5.712, 6.694, 22.884], [10.386, 4.782, 17.165], [6.148, 6.523, 17.267], [1.903, 10.202, 21.359], [3.645, 1.315, 18.791], [8.566, 4.948, 20.879], [10.963, 6.698, 22.885], [4.45, 6.527, 15.612], [8.521, 6.703, 22.835], [3.683, 1.777, 14.298], [7.156, 3.196, 21.359], [9.04, 1.532, 18.84], [1.906, 3.203, 21.361], [4.809, 10.115, 18.998], [6.74, 0.284, 15.35], [8.567, 1.452, 20.878], [7.496, 10.148, 19.209], [8.524, 3.2, 22.836], [3.674, 4.936, 18.824], [4.565, 8.445, 22.457], [9.816, 8.449, 22.462], [8.926, 4.889, 18.829], [7.152, 6.696, 21.36], [9.819, 4.948, 22.463], [3.271, 6.701, 22.828], [4.57, 1.446, 22.46], [2.11, 6.823, 19.208], [1.194, 3.128, 17.307], [7.154, 10.197, 21.359], [0.787, 8.451, 21.072], [2.055, 6.182, 14.623], [7.681, 4.767, 17.152], [10.049, 10.247, 18.946], [5.232, 8.491, 17.143], [9.819, 1.451, 22.464], [3.628, 8.415, 18.786], [0.789, 1.455, 21.073], [3.316, 4.946, 20.875], [1.901, 6.7, 21.356], [10.383, 1.55, 17.232], [2.236, 3.696, 15.696], [0.787, 4.95, 21.07], [10.457, 8.518, 17.248], [8.448, 7.84, 15.537], [3.255, 5.1, 15.319], [0.957, 0.08, 15.233], [5.086, 1.153, 15.281], [2.415, 1.355, 17.227], [8.905, 9.216, 14.621], [4.032, 9.878, 14.966], [7.741, 1.925, 15.392], [8.973, 4.836, 15.748], [10.514, 9.571, 13.87], [8.471, 6.691, 12.429], [2.487, 5.385, 17.255], [3.902, 8.244, 15.74], [7.69, 1.519, 17.332], [9.005, 3.166, 15.055], [2.72, 2.988, 12.166], [4.707, 6.709, 18.913], [2.52, 0.11, 14.188], [7.098, 6.749, 15.461], [6.119, 2.825, 15.527]]}, "run_times": ["melt and quench of 2 cells with the learned potential PET-MAD, 64 runs (165 atoms): 2,608 to 5,691 s each on 4 vCPUs (AMD EPYC, Intel Xeon).", "r²SCAN relaxation, 128 runs (165 atoms): 103 to 816 s each on 16 vCPUs (AMD EPYC, Intel Xeon).", "HSE06 single point, 4 runs (165 atoms): 396 to 759 s each on 16 vCPUs (AMD EPYC)."]}